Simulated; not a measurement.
{"formula": "Hf2NiRuSb2", "space_group": "I-42d", "property": "surface energy and band edges", "of": {"face": "(1 0 1)", "terminations": ["HfSb, with Ru at 0.69 Å, HfSb at 1.40 Å and Ni at 2.07 Å beneath it as cut", "Ru, with HfSb at 0.71 Å and Ni at 1.38 Å beneath it as cut"]}, "method": {"name": "r²SCAN on a slab", "program": "dft"}, "notes": ["The slab's two sides differ, so its energy and stress are their means, and any pair of numbers is in the order of the terminations.", "The slab is bare and stoichiometric. A learned potential (PET-OMat) chose its cut.", "The values leave out spin–orbit coupling."], "caution": "Some of these results are doubtful; see the notes after them.", "values": {"mean_surface_energy_J_per_m2": null, "ionisation_energy_eV": null, "electron_affinity_eV": null}, "structure": {"cell": {"a": 6.184, "c": 12.343}, "sites": [["Hf", "8d", 0.2479, 0.25, 0.125], ["Ni", "4a", 0, 0, 0], ["Ru", "4b", 0, 0, 0.5], ["Sb", "8d", 0.7551, 0.25, 0.125]], "relaxed_in": "r²SCAN", "starting_structure": "a calculated one from the Open Quantum Materials Database", "slab": {"atoms": 36, "thickness_A": 16.6, "surface_cell": {"a": 6.18, "b": 7.56, "gamma": 114.1}}}, "ground_state": {"method": "r²SCAN", "program": "dft", "energy_above_hull_meV_per_atom": 0, "magnetic_order": "none"}, "notes_on_the_results": {"notes": ["As cut, the slab has an electric field inside, from a polar cut or from charge that passes between its sides, and it wasn't relaxed. Another termination of this face needn't have one. Such a field tilts a slab's levels, and makes its energy depend on its thickness. So its figures are unreliable, and none is given as a value.", "The cut breaks 14.1 Hf–Sb (3.09 to 3.14 Å), 7.0 Hf–Ru (2.68 Å), 7.0 Ru–Sb (2.69 Å), 2.3 Hf–Ni (2.67 Å) and 2.3 Ni–Sb (2.66 Å) bonds per nm², for the two new faces together.", "The remaining notes are on the crystal's structure and ground state.", "Without spin–orbit coupling, a narrow gap in r²SCAN of a compound of Sb, Te, Hg or Tl can be too wide as well as too narrow."], "on_the_method": {"known_error": "None applies, since it gives no value."}}, "run_times": {"this_property": ["The learned potential PET-OMat, first guess at the structure, which DFT may not use (12 atoms): 10 s on 4 vCPUs (AMD EPYC).", "The learned potential PET-OMat, screening and relaxations of candidate slabs, 4 runs (at most 128 atoms): from 28 s (1 face) to 3.4 min (12 faces) on 16 vCPUs, summing to 5.8 min.", "r²SCAN relaxation in a fixed cell, 14 runs (cell with vacuum): from 49 s (24 atoms, 16 k-points, 6 steps) to 6.9 min (36 atoms, 36 k-points, 7 steps) on 16 vCPUs (Intel Xeon), summing to 33 min.", "r²SCAN single point, 24 runs: from 16 s (24 atoms, 12 k-points, cell with vacuum) to 9.9 min (36 atoms, 72 k-points, cell with vacuum) on 16 vCPUs, summing to 61 min.", "r²SCAN single point, 5 runs: from 23 s (12 atoms, 128 k-points) to 83 s (12 atoms, 140 k-points) on 4 vCPUs (Intel Xeon), summing to 4.8 min.", "r²SCAN single point with band energies, 2 runs (cell with vacuum): 8.3 min (60 atoms, 16 k-points, bands at 20 k-points) and 12 min (72 atoms, 36 k-points, bands at 14 k-points) on 16 vCPUs (Intel Xeon).", "r²SCAN single point with band energies (12 atoms, 75 k-points, bands at 1 k-point): 18 s on 4 vCPUs (Intel Xeon).", "HSE06 single point with band energies (12 atoms, 75 k-points, bands at 3 k-points): 34 s on 16 vCPUs (AMD EPYC).", "HSE06 single point, 5 runs (cell with vacuum): from 2.8 min (24 atoms, 12 k-points) to 17 min (48 atoms, 8 k-points) on 16 vCPUs (Intel Xeon), summing to 32 min.", "Together these used 41 vCPU-hours.", "These runs were for 6 cuts of its faces together."]}}